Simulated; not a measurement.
{"formula": "ScHfRuGa", "space_group": "P4mm", "property": "Bader charges", "method": {"name": "r²SCAN, with Bader's analysis of the density", "program": "our DFT code", "known_error": "In our tests on over 100 crystals, our DFT code's and VASP's mean charges of an element differed by 0.01 e in the median, and by about 0.3 e at most, in perchlorates, where our DFT code's match a calculation with all the electrons."}, "notes": ["A Bader charge is not an oxidation state: in a salt it's usually smaller, and in an alloy it also counts how the atoms share the space.", "Our own script averages the atoms' charges, and gives any maximum of the density on a bond between two like atoms of a non-metal or metalloid to those atoms.", "Electrons between the atoms, as in an electride, count as an atom's unless the density has a maximum there.", "The values leave out spin–orbit coupling."], "structure": {"cell": {"a": 3.264, "c": 6.586}, "sites": [["Sc", "1a", 0, 0, 0], ["Hf", "1a", 0, 0, 0.4769], ["Ru", "1b", 0.5, 0.5, 0.2463], ["Ga", "1b", 0.5, 0.5, 0.7394]], "relaxed_in": "r²SCAN", "starting_structure": "a calculated one from the Alexandria database"}, "values": {"mean_charges_e": {"Sc": 1.49, "Hf": 1.4, "Ru": -1.73, "Ga": -1.17}, "mean_basin_volumes_Å3": {"Sc": 10.9, "Hf": 14.3, "Ru": 23.2, "Ga": 21.9}}, "ground_state": {"method": "r²SCAN", "program": "our DFT code", "energy_above_hull_meV_per_atom": 93, "magnetic_order": "none"}, "run_times": {"this_property": ["Our DFT code, r²SCAN single point with Bader charges (4 atoms, 2,800 k-points): 39 s on 4 vCPUs (Intel Xeon)."]}}